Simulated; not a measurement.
{"formula": "SiP", "space_group": "Cmc2_1", "property": "relaxed structure and ground state", "method": {"name": "PBE", "program": "VASP 6.6.1", "in_general": "The crystal is relaxed with density functional theory in VASP, a plane-wave PAW code, using PBE, a GGA functional, with spin. DFT starts from a learned potential's guess (PET-MAD or PET-OMat) where that lies near the starting structure, and from the starting structure too where the guess goes far. A few collinear magnetic orders are tried wherever a moment survives, and the relaxation keeps the starting symmetry unless such an order lowers it. All this is at 0 K, for perfectly ordered crystals, without zero-point energy, spin–orbit coupling, a Hubbard U or long-range dispersion forces. VASP gives the energies, forces and stresses, and our own optimiser moves the atoms and the cell, with the stress corrected for the finite cutoff."}, "values": {"volume_Å3_per_atom": 23.68, "density_g_per_cm3": 2.07, "formation_energy_eV_per_atom": -0.173, "band_gap_eV": 1.73, "least_direct_gap_eV": 1.77, "magnetic_order": "none"}, "structure": {"cell": {"a": 3.533, "b": 20.571, "c": 15.636}, "sites": [["Si", "4a", 0, 0.0584, 0], ["Si", "4a", 0, 0.1696, 0.0375], ["Si", "4a", 0, 0.2032, 0.601], ["Si", "4a", 0, 0.2062, 0.4506], ["Si", "4a", 0, 0.4312, 0.9363], ["Si", "4a", 0, 0.4341, 0.0867], ["P", "4a", 0, 0.0017, 0.6246], ["P", "4a", 0, 0.1154, 0.3673], ["P", "4a", 0, 0.2297, 0.9128], ["P", "4a", 0, 0.312, 0.6276], ["P", "4a", 0, 0.3434, 0.17], ["P", "4a", 0, 0.4601, 0.4099]], "relaxed_in": "PBE", "starting_structure": "a measured one from the Crystallography Open Database", "before_relaxation": {"space_group": "Cmc2_1", "cell": {"a": 3.526, "b": 20.563, "c": 13.666}, "sites": [["Si", "4a", 0, 0.06, 0], ["Si", "4a", 0, 0.1707, 0.0422], ["Si", "4a", 0, 0.2019, 0.6147], ["Si", "4a", 0, 0.2048, 0.443], ["Si", "4a", 0, 0.4326, 0.9279], ["Si", "4a", 0, 0.4358, 0.0994], ["P", "4a", 0, 0.0003, 0.6423], ["P", "4a", 0, 0.1138, 0.3497], ["P", "4a", 0, 0.231, 0.9001], ["P", "4a", 0, 0.3104, 0.6447], ["P", "4a", 0, 0.3445, 0.1928], ["P", "4a", 0, 0.4588, 0.3975]]}}, "measured": ["Measured at an unlisted temperature: a = 3.526 Å, b = 20.563 Å and c = 13.666 Å (Li et al., CrystEngComm, 2017; COD 7229436). The relaxed volume is 14.7% larger. In the measured cell, the relaxed fractional coordinates put every atom within 0.28 Å of its measured place."], "notes_on_the_results": {"notes": ["Relaxed SiP: space group Cmc2_1, 24 atoms in the primitive cell, 23.68 Å³ per atom, 2.07 g/cm³", "Neighbours: Si1, Si2, Si3, Si4, Si5 and Si6 have 3 P at 2.27 to 2.31 Å and 1 Si at 2.35 to 2.36 Å [SiP₃, with angles of 101 to 116°]. P1, P2, P3, P4, P5 and P6 have 3 Si at 2.27 to 2.31 Å.", "The strongest bonds, judged by their lengths, form layers, and the shortest contact between those is P–P at 4.40 Å.", "Formation energy: −0.173 eV per atom, from Si (space group Fd-3m) and black P (space group Cmce; measured enthalpies usually start from red P or else from white P, which lies higher).", "Magnetism: no moments survive from a start with parallel spins.", "Band gap (PBE): 1.73 eV, indirect, from a point near k = (0.09, 0.22, 0) to Γ. At their nearest, the two edges' k-points lie 0.17 Å⁻¹ apart. The least direct gap is 1.77 eV, at Γ. Here k is in the reciprocal axes of the conventional cell."]}, "run_times": {"this_calculation": ["VASP, PBE single point (24 atoms, 10 k-points, spin-polarised, light settings): 48 s on 32 vCPUs (AMD EPYC).", "The learned potential PET-OMat, finite-difference Hessian to precondition DFT's relaxation, 3 runs (24 atoms): 12 s each on 4 vCPUs (Intel Xeon), summing to 36 s.", "VASP, PBE relaxation, 3 runs (24 atoms): from 89 s (10 k-points, 3 steps) to 2.7 min (10 k-points, 8 steps) on 32 vCPUs, summing to 6.0 min.", "VASP, PBE single point with band energies (24 atoms, 20 k-points, bands at 100 k-points): 2.4 min on 32 vCPUs (Intel Xeon).", "Together these used 5.0 vCPU-hours."]}}